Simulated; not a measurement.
{"material": "amorphous SiO₂/largely crystalline HfO₂ with an oxide layer of 50% Gd and 50% Y", "family": "dipole layers between amorphous silica and largely crystalline hafnia", "design": {"dopant": "Y", "codopant": "Gd", "share": 50}, "added_cations_1e14_per_cm2": {"Gd": 3.63, "Y": 3.63}, "method": "Learned potentials made this structure. NEP89 quenched the two films, and PET-MAD relaxed them, and then, with every mass set to 25 u, melted the middle of the stack at 5000 K, held it at 3200 K for 4.5 ps, cooled it to 1400 K in 9 ps and then to 100 K, and relaxed it. r²SCAN in VASP at 420 eV (PAW, Γ point, dipole correction) then relaxed it for up to 12 steps, towards 0.12 eV/Å. Atoms tagged 0 stayed where the potentials put them, and those tagged 2 moved as one body. A threshold shift is the vacuum step of a blank, which is the same stack with a layer of HfO₂, less this stack's. The learned potential is poor for open 4f shells, so it melted Y in place of Gd, and only the DFT relaxation tells the two apart. There Gd is trivalent, with its 4f electrons held in the core, so their levels are left out of the gap. Our DFT code has no PAW file of Eu, Gd or Yb with 4f in the core, so VASP calculated these cells. The undoped ones are our DFT code's.", "check_against_measurements": "This method missed its check: for six elements, differences between mean shifts were 0.32 V off, where 0.25 was allowed and predicting no change gives 0.44. That supports a large change's direction, and not its size. The other quantities are unchecked. Measured with Gd alone, in other stacks: about −0.35 V from a cap of unknown dose, though +0.11 V without the gate's silicon overlayer (Caraveo-Frescas et al., Applied Physics Letters, 2012). Measured with Y alone, in other stacks: −0.14 V for 0.1 nm of its oxide, and −0.22 V for 0.7 nm (Zheng et al., IEEE Transactions on Electron Devices, 2022).", "limits": "There is no silicon channel, gate metal or fixed charge, and the layer was put at the interface by hand. The potentials have no explicit long-range electrostatics. PET-MAD's energies favour large dipoles more than r²SCAN's do, so it probably exaggerates differences between layers. The slab's free faces can set its gap. The melt's height is fixed by an assumed volume for each oxide, which the added thickness mostly repeats.", "note": "This is one small glass. Its step scatters from glass to glass by 0.6 to 1.2 V, depending on the layer, so only the mean of many is a prediction. A state's shares are of its weight inside VASP's PAW spheres, and another division would give other shares.", "zero_of_the_shifts": "The blank only adds HfO₂ to HfO₂, which should shift nothing, yet its vacuum step lies 0.26 ± 0.05 V from that of the stack with no layer, for an unknown cause. So the zero of these shifts is unsure by about that much, and those from the blank were mostly more negative than the measured ones.", "threshold_shift_of_all_cells_V": {"mean": -0.5, "standard_error": 0.072, "cells": 128, "mean_from_the_stack_with_no_layer": -0.236}, "r2SCAN": {"vacuum_step_hafnia_less_silica_eV": -1.45, "slab_gap_eV": 3.694, "highest_filled_state_shares": {"Si": 0.0, "O": 0.91, "Hf": 0.01, "Gd": 0.04, "Y": 0.04}, "lowest_empty_state_shares": {"Si": 0.0, "O": 0.13, "Hf": 0.86, "Gd": 0.01, "Y": 0.0}, "threshold_shift_V": -0.166, "largest_force_left_eV_per_angstrom": 0.267, "dopants": {"Gd": {"effective_coordination_number": 5.42, "oxygen_bond_angstrom": 2.287, "share_of_its_oxygens_on_Si": 0.48, "share_of_its_oxygens_on_Hf": 0.48}, "Y": {"effective_coordination_number": 5.14, "oxygen_bond_angstrom": 2.249, "share_of_its_oxygens_on_Si": 0.6, "share_of_its_oxygens_on_Hf": 0.5}}, "Si_O_Si_bridges": 39, "oxygens_on_one_Si": 18, "O_O_bonds": 0}, "structure_from_the_learned_potentials": {"cell_angstrom": [10.5, 10.5, 29.0], "elements": "Si O Si O O O O O O Si O O O O Si Si O Si O Si O O O O Si O Si Si O O Si O O Si Si Si O O O Si O Si O O O Si Si Si Si O O O O O O O O O O O Si Si O O Si O O Si O O O O Hf O O O O O O O O O O O Hf Hf Hf O Hf O O O O O Hf Hf O O Hf O Hf O O O Hf O O O O Hf Hf O O Hf O O O O Hf Hf O O Hf Hf O O Hf O O Hf O O O Hf Hf O O O Hf O Hf O Hf O Gd Gd O O O Y O O Gd O Gd Y O O O Y O O O Y", "tags": "11101010110010101110000110000110000010011010110111100110111000100001110011112122211211121222111221212222121122212221211121121112211112211221222211111111111111111111", "positions_angstrom": [[4.137, 1.235, 13.483], [0.235, 0.291, 10.338], [3.006, 10.021, 11.355], [9.895, 1.526, 6.078], [3.622, 4.706, 12.229], [2.95, 8.216, 5.356], [4.121, 10.277, 12.565], [3.954, 6.67, 8.78], [0.221, 1.242, 12.736], [0.224, 10.317, 11.943], [7.539, 0.433, 5.309], [5.524, 9.154, 5.281], [1.747, 6.958, 11.734], [8.316, 4.594, 7.721], [6.764, 7.468, 13.074], [4.426, 3.384, 8.604], [9.369, 3.226, 11.646], [7.096, 5.024, 8.78], [1.086, 2.712, 10.601], [0.412, 2.685, 6.621], [1.203, 8.597, 7.267], [1.874, 0.763, 8.245], [1.94, 2.366, 6.204], [7.092, 6.669, 8.947], [7.023, 7.952, 9.989], [10.326, 4.081, 6.056], [7.068, 9.426, 5.751], [8.041, 10.284, 8.35], [0.317, 2.795, 8.25], [5.518, 8.463, 9.91], [9.651, 1.356, 16.274], [9.375, 7.399, 7.301], [2.1, 6.208, 6.85], [9.219, 7.242, 5.684], [4.06, 9.236, 6.01], [2.875, 1.327, 7.055], [8.106, 2.903, 19.444], [3.12, 4.274, 8.275], [8.546, 5.795, 5.359], [4.821, 3.721, 11.748], [7.288, 7.345, 11.493], [1.636, 7.568, 6.077], [7.824, 9.39, 9.739], [5.764, 4.244, 8.25], [7.777, 4.419, 10.071], [0.334, 2.737, 12.133], [8.265, 1.59, 6.186], [4.19, 8.272, 9.054], [0.682, 6.793, 10.533], [4.562, 3.206, 10.201], [9.654, 9.331, 12.571], [0.289, 7.352, 5.151], [3.415, 0.221, 6.011], [9.912, 5.922, 10.983], [3.167, 8.923, 10.136], [9.588, 9.929, 8.015], [6.163, 4.489, 12.106], [2.802, 0.927, 10.601], [1.679, 9.61, 12.156], [7.849, 1.303, 7.765], [10.303, 8.498, 8.065], [2.657, 5.803, 8.325], [1.383, 5.805, 9.36], [7.112, 9.356, 7.383], [8.732, 4.411, 6.177], [4.313, 8.902, 7.561], [8.168, 8.371, 5.149], [1.418, 1.28, 9.762], [2.722, 1.624, 14.062], [0.141, 8.036, 9.6], [4.19, 2.051, 7.701], [7.878, 3.098, 5.685], [2.117, 7.209, 16.06], [5.4, 9.085, 16.817], [0.557, 5.839, 20.182], [2.21, 5.599, 14.768], [0.643, 4.205, 23.85], [2.374, 0.538, 18.184], [4.145, 4.205, 23.85], [0.644, 9.454, 23.85], [9.396, 1.796, 21.84], [4.164, 0.84, 20.101], [3.892, 3.565, 16.276], [7.644, 9.453, 23.849], [7.361, 9.607, 17.55], [2.155, 1.868, 19.719], [5.863, 6.876, 19.656], [4.146, 9.454, 23.85], [2.349, 6.89, 19.643], [5.895, 9.771, 22.03], [5.893, 1.798, 21.841], [9.396, 9.77, 22.029], [7.698, 5.799, 20.244], [7.068, 4.038, 15.737], [3.077, 6.372, 13.096], [2.394, 8.303, 23.421], [4.141, 7.013, 23.788], [0.26, 2.976, 19.735], [9.396, 3.054, 23.422], [2.906, 3.509, 19.089], [4.145, 5.638, 22.32], [7.647, 4.204, 23.85], [7.647, 7.012, 23.79], [4.146, 1.764, 23.797], [9.368, 4.459, 19.617], [2.394, 4.523, 22.032], [7.152, 8.304, 19.115], [2.687, 6.138, 17.764], [9.396, 4.518, 22.028], [5.895, 3.053, 23.423], [9.396, 8.303, 23.421], [5.845, 0.575, 18.119], [0.645, 7.012, 23.794], [4.146, 0.392, 22.324], [2.389, 7.049, 21.836], [7.613, 0.516, 20.203], [0.646, 1.763, 23.796], [7.948, 8.204, 16.333], [4.134, 4.517, 17.949], [4.088, 9.836, 18.241], [2.397, 1.801, 21.842], [10.372, 1.288, 17.772], [9.444, 1.274, 19.606], [2.395, 3.055, 23.425], [0.658, 0.446, 20.27], [1.019, 8.266, 19.026], [0.757, 9.748, 17.533], [5.896, 4.521, 22.032], [5.896, 7.047, 21.838], [6.072, 1.81, 19.704], [4.128, 5.764, 20.158], [5.761, 5.959, 17.888], [5.624, 3.206, 18.397], [7.646, 0.388, 22.323], [0.644, 5.64, 22.32], [8.032, 1.009, 16.522], [7.85, 6.523, 13.893], [7.645, 1.762, 23.792], [0.646, 0.391, 22.323], [9.318, 9.643, 18.492], [7.647, 5.638, 22.321], [9.398, 7.046, 21.838], [5.895, 8.304, 23.42], [2.396, 9.775, 22.033], [7.564, 5.877, 16.503], [9.946, 4.108, 9.641], [10.26, 10.404, 15.74], [10.246, 2.643, 15.573], [5.16, 7.159, 13.231], [5.976, 2.379, 16.229], [2.687, 8.959, 16.983], [9.169, 5.698, 18.088], [9.368, 7.618, 19.533], [5.12, 0.822, 14.734], [1.803, 3.3, 14.972], [8.167, 4.951, 12.204], [3.05, 7.982, 14.468], [0.976, 3.815, 13.088], [6.966, 8.922, 13.755], [4.932, 9.108, 14.65], [0.336, 7.963, 16.154], [4.853, 2.344, 12.599], [4.112, 8.242, 19.441], [9.219, 8.73, 14.578]]}, "structure_after_r2SCAN": {"cell_angstrom": [10.5, 10.5, 29.0], "elements": "Si O Si O O O O O O Si O O O O Si Si O Si O Si O O O O Si O Si Si O O Si O O Si Si Si O O O Si O Si O O O Si Si Si Si O O O O O O O O O O O Si Si O O Si O O Si O O O O Hf O O O O O O O O O O O Hf Hf Hf O Hf O O O O O Hf Hf O O Hf O Hf O O O Hf O O O O Hf Hf O O Hf O O O O Hf Hf O O Hf Hf O O Hf O O Hf O O O Hf Hf O O O Hf O Hf O Hf O Gd Gd O O O Y O O Gd O Gd Y O O O Y O O O Y", "tags": "11101010110010101110000110000110000010011010110111100110111000100001110011112122211211121222111221212222121122212221211121121112211112211221222211111111111111111111", "positions_angstrom": [[3.913, 1.242, 13.372], [0.051, 0.433, 10.213], [2.812, 10.064, 11.237], [9.895, 1.526, 6.078], [3.523, 4.632, 12.193], [2.95, 8.216, 5.356], [3.9, 10.292, 12.472], [3.954, 6.67, 8.78], [0.023, 1.243, 12.656], [0.022, 10.362, 11.781], [7.539, 0.433, 5.309], [5.524, 9.154, 5.281], [1.784, 7.003, 11.636], [8.316, 4.594, 7.721], [6.599, 7.468, 12.874], [4.426, 3.384, 8.604], [9.154, 3.144, 11.471], [7.054, 5.1, 8.73], [0.972, 2.803, 10.593], [0.412, 2.685, 6.621], [1.203, 8.597, 7.267], [1.874, 0.763, 8.245], [1.94, 2.366, 6.204], [7.009, 6.748, 8.779], [6.963, 7.977, 9.894], [10.326, 4.081, 6.056], [7.068, 9.426, 5.751], [8.041, 10.284, 8.35], [0.317, 2.795, 8.25], [5.455, 8.494, 9.918], [9.28, 1.43, 16.015], [9.375, 7.399, 7.301], [2.1, 6.208, 6.85], [9.219, 7.242, 5.684], [4.06, 9.236, 6.01], [2.875, 1.327, 7.055], [7.673, 2.891, 19.07], [3.12, 4.274, 8.275], [8.546, 5.795, 5.359], [4.764, 3.689, 11.741], [7.205, 7.27, 11.353], [1.636, 7.568, 6.077], [7.778, 9.409, 9.726], [5.764, 4.244, 8.25], [7.707, 4.612, 10.072], [0.113, 2.732, 12.046], [8.265, 1.59, 6.186], [4.144, 8.287, 9.043], [0.658, 6.809, 10.511], [4.56, 3.179, 10.191], [9.425, 9.362, 12.329], [0.289, 7.352, 5.151], [3.415, 0.221, 6.011], [9.909, 5.95, 11.024], [3.073, 8.972, 10.042], [9.588, 9.929, 8.015], [6.094, 4.472, 12.111], [2.618, 1.007, 10.565], [1.461, 9.626, 11.985], [7.849, 1.303, 7.765], [10.303, 8.498, 8.065], [2.657, 5.803, 8.325], [1.353, 5.833, 9.324], [7.112, 9.356, 7.383], [8.732, 4.411, 6.177], [4.313, 8.902, 7.561], [8.168, 8.371, 5.149], [1.264, 1.414, 9.657], [2.496, 1.755, 13.841], [0.109, 8.057, 9.602], [4.19, 2.051, 7.701], [7.878, 3.098, 5.685], [1.774, 7.259, 15.782], [5.014, 9.052, 16.654], [0.122, 5.831, 19.805], [1.982, 5.629, 14.561], [0.178, 4.172, 23.441], [1.97, 0.575, 17.818], [3.679, 4.172, 23.441], [0.178, 9.421, 23.442], [8.93, 1.763, 21.432], [3.728, 0.81, 19.73], [3.654, 3.679, 15.944], [7.179, 9.42, 23.441], [6.949, 9.712, 17.326], [1.655, 1.896, 19.321], [5.406, 6.931, 19.281], [3.68, 9.421, 23.441], [1.911, 6.917, 19.288], [5.43, 9.738, 21.622], [5.427, 1.765, 21.432], [8.93, 9.738, 21.621], [7.23, 5.764, 19.86], [6.832, 4.089, 15.387], [3.018, 6.341, 12.993], [1.928, 8.27, 23.012], [3.676, 6.981, 23.379], [-0.194, 2.991, 19.417], [8.93, 3.021, 23.014], [2.426, 3.486, 18.618], [3.68, 5.606, 21.911], [7.181, 4.172, 23.442], [7.182, 6.979, 23.382], [3.68, 1.731, 23.388], [8.914, 4.455, 19.254], [1.929, 4.49, 21.623], [6.742, 8.32, 18.817], [2.269, 6.153, 17.445], [8.93, 4.485, 21.619], [5.43, 3.021, 23.015], [8.93, 8.27, 23.013], [5.401, 0.67, 17.75], [0.179, 6.979, 23.386], [3.681, 0.359, 21.916], [1.923, 7.016, 21.428], [7.148, 0.501, 19.796], [0.18, 1.73, 23.387], [7.525, 8.389, 16.042], [3.743, 4.577, 17.655], [3.672, 9.878, 17.961], [1.931, 1.768, 21.433], [10.051, 1.337, 17.487], [8.994, 1.272, 19.24], [1.929, 3.023, 23.016], [0.209, 0.44, 19.888], [0.605, 8.293, 18.704], [0.376, 9.79, 17.219], [5.43, 4.488, 21.623], [5.43, 7.014, 21.43], [5.633, 1.839, 19.342], [3.69, 5.739, 19.766], [5.324, 6.023, 17.528], [5.221, 3.303, 18.131], [7.18, 0.356, 21.914], [0.179, 5.608, 21.912], [7.675, 1.102, 16.34], [7.689, 6.609, 13.785], [7.179, 1.729, 23.384], [0.181, 0.358, 21.915], [8.917, 9.71, 18.175], [7.182, 5.605, 21.912], [8.932, 7.014, 21.43], [5.429, 8.271, 23.012], [1.93, 9.742, 21.624], [7.183, 5.986, 16.141], [9.865, 4.197, 9.596], [9.889, 10.491, 15.46], [9.84, 2.723, 15.312], [5.026, 7.091, 13.085], [5.667, 2.49, 15.951], [2.29, 8.969, 16.742], [8.765, 5.712, 17.738], [8.95, 7.609, 19.153], [4.802, 0.788, 14.675], [1.491, 3.361, 14.859], [8.107, 4.907, 12.228], [2.918, 7.96, 14.318], [0.607, 3.893, 12.995], [6.731, 8.974, 13.436], [4.764, 9.098, 14.474], [-0.017, 8.03, 15.839], [4.807, 2.309, 12.59], [3.676, 8.249, 19.144], [8.904, 8.819, 14.332]]}, "run_times": ["melt and quench of 2 cells with the learned potential PET-MAD, 64 runs (164 atoms): 1,919 to 4,267 s each on 4 vCPUs (AMD EPYC, Intel Xeon).", "r²SCAN relaxation in VASP, 128 runs (164 atoms): 941 to 3,904 s each on 16 vCPUs (AMD EPYC, Intel Xeon).", "HSE06 single point in VASP, 4 runs (164 atoms): 1,253 to 2,311 s each on 16 vCPUs (AMD EPYC, Intel Xeon)."]}